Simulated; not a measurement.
{"formula": "Ta3S4", "space_group": "C2/m", "property": "relaxed structure and formation energy", "method": {"name": "r²SCAN", "program": "dft", "known_error": "On compounds other than oxides and halides in our tests, it missed measured formation enthalpies by 0.06 eV per atom and volumes by 1.6% on average. Its competing phases and elements may have used any of our builds. Put on one zero, their energies agreed within 0.13 meV per atom in nine of ten, but about one magnetic run in fifty ended in another state."}, "notes": ["A learned potential took the relaxation's first steps, and DFT finished it. No distortion of lower symmetry was looked for, except any that an order of spins or orbitals brings, so the crystal may be unstable against one.", "The values with spin–orbit coupling rest on a further run, with no atom moved and the spins started along c. All the others leave it out.", "The hull is built from a list of measured and predicted phases of these elements, in the same method. Most of those were relaxed by a learned potential and then loosely by DFT, which in a few left the potential's cell as it was.", "In our tests the cohesive energies of 22 transition metals missed by 0.4 eV per atom on average, and a compound carries its elements' errors in proportion.", "The states at the Fermi level are averaged over about 0.1 eV.", "A label such as Ta1 counts that element's sites, in the structure's order.", "The formation energy is relative to bcc Ta and orthorhombic S₈.", "The magnetic orders were compared without spin–orbit coupling, which is strong on Ta, and can change which is lowest."], "caution": "Some of these results are doubtful; see the notes after them.", "values": {"formation_energy_eV_per_atom": -1.083, "energy_above_hull_meV_per_atom": 85, "cohesive_energy_eV_per_atom": 6.18, "band_gap_eV": 0.0, "states_at_fermi_level_per_eV_per_atom": 0.41, "unenhanced_sommerfeld_coefficient_mJ_per_K2_per_mol_of_atoms": 0.96, "density_g_per_cm3": 9.13, "volume_Å3_per_atom": 17.44, "magnetic_order": "antiferromagnetic", "kind_of_order_is_decided_in_this_method": true, "net_moment_μB_per_formula_unit": 0.0, "formation_energy_with_spin_orbit_eV_per_atom": -1.078, "band_gap_with_spin_orbit_eV": 0.0, "states_at_fermi_level_with_spin_orbit_per_eV_per_atom": 0.42, "dimensions_of_bonding": 3, "is_polar": false, "nearest_neighbours_Å": {"Ta–S": 2.45}, "neighbours": {"Ta1": "6 S (2 at 2.47 and 4 at 2.53 Å) and 4 Ta (2 at 3.23 and 2 at 3.27 Å) [TaS₆ octahedron, angles 81 to 99°]", "Ta2": "6 S at 2.45 to 2.67 Å and 5 Ta (2 at 2.81, 1 at 3.23 and 2 at 3.27 Å) [TaS₆ octahedron, angles 77 to 110°]", "S1": "4 Ta (2 at 2.45, 1 at 2.46 and 1 at 2.47 Å)", "S2": "5 Ta (2 at 2.53, 2 at 2.64 and 1 at 2.67 Å)"}, "lowest_mixture_of_other_formulas": [{"formula": "Ta2S3", "space_group": "P6_322", "share_of_atoms": 0.857, "formation_energy_eV_per_atom": -1.215, "structure_is_by_analogy": true}, {"formula": "Ta3S2", "space_group": "Aem2", "share_of_atoms": 0.143, "formation_energy_eV_per_atom": -0.88, "structure_is_from": "the Materials Project"}], "energy_above_that_mixture_meV_per_atom": 85}, "structure": {"cell": {"a": 13.498, "b": 3.268, "c": 6.051, "beta": 113.87}, "sites": [["Ta", "2a", 0, 0, 0], ["Ta", "4i", 0.2586, 0, 0.3195], ["S", "4i", 0.1053, 0, 0.4416], ["S", "4i", 0.3622, 0, 0.0263]], "relaxed_in": "r²SCAN", "before_relaxation": {"source": "a calculated one from the Alexandria database", "space_group": "C2/m", "cell": {"a": 13.575, "b": 3.247, "c": 6.083, "beta": 113.72}, "sites": [["Ta", "2a", 0, 0, 0], ["Ta", "4i", 0.2582, 0, 0.317], ["S", "4i", 0.1052, 0, 0.4403], ["S", "4i", 0.3626, 0, 0.0284]]}}, "notes_on_the_results": {"notes": ["Through its 6 S, Ta1 shares faces with 2 Ta, edges with 2 Ta, and corners with 12 Ta (Ta–S–Ta 126 to 130°). Through its 6 S, Ta2 shares a face with 1 Ta, edges with 6 Ta, and corners with 6 Ta (Ta–S–Ta 126 to 130°).", "Another structure of this formula, one built by analogy with a form of Nb₃S₄, in space group P6_3/m, lies 62 meV per atom below the crystal. That structure has a formation energy of −1.145 eV per atom and 19.2 Å³ per atom, and is listed with 14 atoms in its primitive cell. On its own mesh of k-points, that structure's gap is zero in r²SCAN.", "The relaxed crystal is itself among the listed phases, one built by analogy with a form of V₃S₄.", "Only some starts reach its moments, and DFT often gives such a metal moments that the real one lacks, so this one's may not be real."]}, "run_times": {"relaxation_and_ground_state": ["The learned potential PET-MAD, first guess at the structure, which DFT may not use (7 atoms): 20 s on 4 vCPUs (AMD EPYC).", "r²SCAN single point, 8 runs (7 atoms): from 5 s (288 k-points, light settings) to 15 s (288 k-points, spin-polarised, light settings) on 4 vCPUs (AMD EPYC), summing to 76 s.", "r²SCAN single point, 9 runs: from 7 s (7 atoms, 800 k-points) to 41 s (28 atoms, 96 k-points, spin-polarised, light settings) on 16 vCPUs (AMD EPYC), summing to 2.3 min.", "r²SCAN relaxation, 5 runs: from 9 s (7 atoms, 405 k-points, 6 steps) to 28 s (14 atoms, 150 k-points, spin-polarised, 6 steps) on 16 vCPUs (AMD EPYC), summing to 75 s.", "r²SCAN single point with band energies (14 atoms, 400 k-points, bands at 533 k-points, spin-polarised): 57 s on 16 vCPUs (AMD EPYC).", "r²SCAN single point with density of states (14 atoms, 80 k-points, 640-point k-mesh for the density of states, spin-polarised): 22 s on 16 vCPUs (AMD EPYC).", "r²SCAN+SOC single point with density of states (14 atoms, 80 k-points, 640-point k-mesh for the density of states): 1.9 min on 16 vCPUs (AMD EPYC).", "Together these used 1.9 vCPU-hours."]}}